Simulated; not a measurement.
{"formula": "GeSiAsP", "space_group": "P3m1", "property": "refractive index and optical absorption", "method": {"name": "r²SCAN+rVV10 by independent particles, moved to HSE06's gap, without excitons, local fields, phonons or spin–orbit coupling", "program": "dft", "known_error": "In our tests on 54 crystals with direct gaps over 1.2 eV, it missed the refractive index measured below the gap by 3% on average, while Abbe numbers were about a quarter too high, and absorption near the edge was often only half the measured."}, "notes": ["Local fields would lower the index and the absorption most for light polarised perpendicular to its layers. In our tests on four layered semiconductors, that index less the one within the layers was 0.2 to 0.6 too high, so a large birefringence may be half the real one, and a small one many times too small or of the wrong sign."], "caution": "Some of these results are doubtful; see the notes after them.", "values": {"refractive_index_at_long_wavelengths": 3.19, "electronic_permittivity": 10.2, "refractive_index_at_589_nm": 3.75, "birefringence_at_long_wavelengths": 0.201, "birefringence_at_589_nm": 0.0, "abbe_number": null, "onset_of_direct_absorption_at_1_per_μm_eV": 2.16, "onset_above_band_gap_eV": 1.44, "onset_of_direct_absorption_at_10_per_μm_eV": 2.66, "direct_absorption_at_589_nm_per_μm": 0.36, "efficiency_of_an_ideal_solar_cell_0.5_μm_thick_by_direct_absorption_percent": 4.8}, "structure": {"cell": {"a": 3.648, "c": 7.765}, "sites": [["Ge", "1a", 0, 0, 0], ["Si", "1a", 0, 0, 0.3059], ["As", "1b", "1/3", "2/3", 0.8506], ["P", "1c", "2/3", "1/3", 0.4272]], "relaxed_in": "r²SCAN+rVV10", "starting_structure": "a calculated one from the Alexandria database"}, "ground_state": {"method": "r²SCAN+rVV10", "program": "dft", "energy_above_hull_meV_per_atom": 53, "magnetic_order": "none"}, "notes_on_the_results": {"notes": ["Every transition is moved up by 0.34 eV, which makes the least direct gap 1.75 eV, as in HSE06. The band gap in HSE06 is 0.72 eV, and without phonons nothing is absorbed between the two.", "The transition across r²SCAN+rVV10's least direct gap, at A, is weak: its Kane energy 2|p|²/m is 0.60 eV, as a mean over polarisations (0.00 across c and 1.8 along c). The first transition at that point whose mean Kane energy is 1 eV or more lies 0.53 eV higher.", "Direct absorption that is under 1 per μm, but can still matter in a thick piece, begins at the least direct gap of 1.75 eV.", "Some polarisation reaches 1 per μm at 2.13 eV, and at 2.22 eV all of them do, a spread of 0.09 eV. By axis, it is first reached at 2.22 eV across c and 2.13 eV along c.", "Up to 9 eV, the mean ε₂, smoothed by 0.1 eV, has a peak of 27 at 5.0 eV.", "Light of 589 nm lies above the direct gap, so the index there is the real part of a complex one, which we haven't tested and which can change fast with the wavelength. The index rises by 0.2649 from 656 to 486 nm, for an Abbe number of 10.4, which doesn't count, since the crystal absorbs at or near those wavelengths.", "Sunlight (AM1.5G) offers 59.6 mA/cm² above the band gap of 0.72 eV, of which a film 500 nm thick on a mirror, with no reflection at its front, absorbs 13.0 by direct transitions. With only the radiative loss of a perfect absorber with that gap, a film's efficiency would be 4.8%. With so indirect a gap a real film also absorbs with a phonon's help, as silicon does, and could be far more efficient.", "The onsets share the error of HSE06's gap. In our tests on 27 semiconductors to which it gave under 1 eV, HSE06 missed the measured gap by 0.2 eV on average.", "The remaining notes are on the crystal's structure and ground state.", "In r²SCAN+rVV10, a gap as narrow as this crystal's is often half the real one, or less."]}, "run_times": {"this_property": ["HSE06 single point with band energies (4 atoms, 243 k-points, bands at 3 k-points): 16 s on 16 vCPUs (AMD EPYC).", "r²SCAN+rVV10 single point with independent-particle optics (4 atoms, 450 k-points, 37 bands, k·p interpolation between the k-points): 17 s on 4 vCPUs (AMD EPYC).", "r²SCAN+rVV10 single point with independent-particle optics (4 atoms, 450 k-points, 1 k-point for the optics, 7 empty bands): 14 s on 4 vCPUs (AMD EPYC).", "Together these used 6.3 vCPU-minutes."]}}